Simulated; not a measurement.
{"formula": "Ni3CoSe2S2", "space_group": "Cmm2", "property": "relaxed structure and formation energy", "method": {"name": "r²SCAN", "program": "dft", "known_error": "On magnetic metals in our tests, it missed measured formation enthalpies by 0.08 eV per atom and volumes by 2% on average. Its competing phases and elements may have used any of our builds. Put on one zero, their energies agreed within 0.13 meV per atom in nine of ten, but about one magnetic run in fifty ended in another state."}, "notes": ["A learned potential took the relaxation's first steps, and DFT finished it. No distortion of lower symmetry was looked for, except any that an order of spins or orbitals brings, so the crystal may be unstable against one.", "The hull is built from a list of measured and predicted phases of these elements, in the same method. Most of those were relaxed by a learned potential and then loosely by DFT, which in a few left the potential's cell as it was.", "In our tests the cohesive energies of 22 transition metals missed by 0.4 eV per atom on average, and a compound carries its elements' errors in proportion.", "The states at the Fermi level are averaged over about 0.1 eV.", "A label such as Ni1 counts that element's sites, in the structure's order.", "Our list of phases has no other structure of this formula, so none was compared.", "Without a U, r²SCAN can turn an insulating sulfide or selenide with moments into a metal, as r²SCAN did GaV₄S₈ in our tests, though most such metals had no gap in HSE06 either.", "r²SCAN can give a metal moments that are too large, or that the real one lacks, and can choose the wrong order."], "structure": {"cell": {"a": 7.265, "b": 7.434, "c": 5.187}, "sites": [["Ni", "2a", 0, 0, 0], ["Ni", "4c", 0.25, 0.25, 0.4758], ["Co", "2a", 0, 0, 0.4922], ["Se", "4d", 0.2632, 0, 0.746], ["S", "4e", 0, 0.2379, 0.2459]], "relaxed_in": "r²SCAN", "before_relaxation": {"source": "a calculated one from the Open Quantum Materials Database", "space_group": "Cmm2", "cell": {"a": 7.297, "b": 7.446, "c": 5.223}, "sites": [["Ni", "2a", 0, 0, 0], ["Ni", "4c", 0.25, 0.25, 0.4771], ["Co", "2a", 0, 0, 0.4927], ["Se", "4d", 0.2642, 0, 0.7482], ["S", "4e", 0, 0.2387, 0.2466]]}}, "values": {"formation_energy_eV_per_atom": -0.357, "energy_above_hull_meV_per_atom": 67, "cohesive_energy_eV_per_atom": 4.06, "band_gap_eV": 0.0, "states_at_fermi_level_per_eV_per_atom": 0.6, "unenhanced_sommerfeld_coefficient_mJ_per_K2_per_mol_of_atoms": 1.41, "density_g_per_cm3": 5.42, "volume_Å3_per_atom": 17.51, "magnetic_order": "ferromagnetic", "kind_of_order_is_decided_in_this_method": true, "net_moment_μB_per_formula_unit": 1.52, "dimensions_of_bonding": 3, "is_polar": true, "nearest_neighbours_Å": {"Ni–S": 2.17, "Co–S": 2.18, "Co–Se": 2.32}, "neighbours": {"Ni1": "2 S at 2.18 Å, 2 Se at 2.32 Å and 2 Co at 2.55 and 2.63 Å [NiS₂Se₂ tetrahedron]", "Ni2": "2 S at 2.17 Å, 2 Se at 2.33 Å and 2 Co at 2.60 Å [NiS₂Se₂ tetrahedron, angles 106 to 113°]", "Co": "2 S at 2.18 Å, 2 Se at 2.32 Å and 6 Ni (1 at 2.55, 4 at 2.60 and 1 at 2.63 Å) [CoS₂Se₂ tetrahedron]", "Se": "1 Co at 2.32 Å and 3 Ni (1 at 2.32 and 2 at 2.33 Å)", "S": "3 Ni (2 at 2.17 and 1 at 2.18 Å) and 1 Co at 2.18 Å"}, "shortest_distances_of_other_pairs_Å": {"Ni–Ni": 3.58}, "lowest_mixture_of_other_formulas": [{"formula": "Ni5CoSe8", "space_group": "R-3m", "share_of_atoms": 0.438, "formation_energy_eV_per_atom": -0.372, "structure_is_from": "our own calculations"}, {"formula": "Ni3S2", "space_group": "R32", "share_of_atoms": 0.352, "formation_energy_eV_per_atom": -0.432, "structure_is_from": "the Materials Project"}, {"formula": "CoS", "space_group": "F-43m", "share_of_atoms": 0.156, "formation_energy_eV_per_atom": -0.51, "structure_is_from": "our own calculations"}, {"formula": "NiCo2S4", "space_group": "Fd-3m", "share_of_atoms": 0.055, "formation_energy_eV_per_atom": -0.539, "structure_is_from": "the Materials Project"}], "energy_above_that_mixture_meV_per_atom": 67}, "notes_on_the_results": {"notes": ["Through its 2 Se and 2 S, each Ni shares edges with 2 Co, and corners with 8 Ni (Ni–S/Se–Ni 106 to 113°). Through its 2 Se and 2 S, Co shares edges with 6 Ni.", "The formation energy is relative to ferromagnetic fcc Ni, ferromagnetic fcc Co (lower in r²SCAN than its usual form), trigonal Se and orthorhombic S₈."]}, "run_times": {"relaxation_and_ground_state": ["The learned potential PET-OMat, first guess at the structure, which DFT may not use (8 atoms): 7 s on 4 vCPUs (AMD EPYC).", "r²SCAN single point, 11 runs (8 atoms): from 16 s (320 k-points, light settings) to 47 s (288 k-points, spin-polarised, light settings) on 4 vCPUs (AMD EPYC), summing to 5.7 min.", "r²SCAN single point, 14 runs (spin-polarised): from 13 s (16 atoms, 180 k-points, light settings) to 63 s (32 atoms, 100 k-points, light settings) on 16 vCPUs (AMD EPYC), summing to 6.2 min.", "r²SCAN relaxation, 2 runs (spin-polarised): 21 s (8 atoms, 288 k-points, 6 steps) and 56 s (16 atoms, 400 k-points, 4 steps) on 16 vCPUs (AMD EPYC).", "r²SCAN single point (8 atoms, 288 k-points, spin-polarised, light settings): 6.2 min on 4 vCPUs (AMD EPYC).", "r²SCAN single point with band energies (8 atoms, 800 k-points, bands at 272 k-points, spin-polarised): 41 s on 16 vCPUs (AMD EPYC).", "Together these used 3.0 vCPU-hours."]}}